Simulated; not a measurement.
{"formula": "NiRh3Ga", "space_group": "Cmcm", "property": "magnetocrystalline anisotropy and orbital moments", "method": {"name": "r²SCAN with spin–orbit coupling, in the projected form, by second variation, summed by tetrahedra", "program": "dft", "known_error": "On 20 ferromagnetic metals in our tests, given their measured structures and orders, it had the measured easy direction for 16 and the anisotropy constant within a factor of two for 10, but another order can reverse its sign. r²SCAN has no unique form for spins that can tilt. On 60 random magnets with small cells, in the DFT code but with smearing, older PAW data and coarser k-meshes, the spin–orbit part in its multicollinear form, which we trust less, differed from the projected form's by a median of 21%, and had the other sign for 6. In the projected form, second variation came within 10% of self-consistent runs for 56 of the 58 of those that had both."}, "notes": ["The anisotropy field is 2K/M, the magnetic hardness is √(K/μ₀M²), and the bound on the energy product is for a coercivity as large as that field.", "The anisotropy is for 0 K, and includes the dipolar energy. We haven't tested the orbital moments against measurements.", "An element's sites are numbered as they come in the structure.", "The remaining notes are on the crystal's structure and ground state.", "r²SCAN can give a metal moments that are too large, or that the real one lacks, and can choose the wrong order."], "caution": "The crystal's structure or ground state is in some doubt; see the notes after the results.", "values": {"anisotropy_constant_MJ_per_m3": 0.29, "anisotropy_energy_meV_per_magnetic_atom": 0.12, "easy_axis": "c", "hard_axis": "b", "direction_is_clear_of_the_k_point_error": true, "anisotropy_field_T": 3.1, "magnetic_hardness_parameter": 2.58, "bound_on_the_energy_product_kJ_per_m3": 11, "spin_magnetisation_T": 0.23, "orbital_moments_μB": {"spins along c": {"Ni": 0.046, "Rh1": 0.004, "Rh2": 0.03, "Rh3": -0.006}, "spins along a": {"Ni": 0.052, "Rh1": 0.003, "Rh2": 0.028, "Rh3": -0.01}}}, "structure": {"cell": {"a": 3.89, "b": 17.378, "c": 3.884}, "sites": [["Ni", "4c", 0, 0.152, 0.25], ["Rh", "4c", 0, 0.5548, 0.25], ["Rh", "4c", 0, 0.7504, 0.25], ["Rh", "4c", 0, 0.9472, 0.25], ["Ga", "4c", 0, 0.3479, 0.25]], "relaxed_in": "r²SCAN", "starting_structure": "a calculated one from the Alexandria database"}, "ground_state": {"method": "r²SCAN", "program": "dft", "energy_above_hull_meV_per_atom": 68, "magnetic_order": "ferromagnetic", "kind_of_order_is_decided_in_this_method": false}, "notes_on_the_results": {"notes": ["Spin–orbit coupling is added to the collinear state by second variation. In r²SCAN the spin moments within atomic spheres are Ni 0.84, Rh1 0.18, Rh2 0.35, Rh3 0.03 μB. The magnetic atoms are taken to be those of Ni.", "The easiest direction is c. Spins along a cost 0.117 meV per magnetic atom more, and along b, the hardest, 0.152. The barrier between the first two is K = 0.285 MJ/m³, to within about 0.094 from the k-points and how they are summed.", "In meV per magnetic atom, the energy along a less that along c is made of +0.102 from spin–orbit coupling in second variation with smearing, +0.016 from removing the smearing and −0.001 from the dipolar fields between the atoms (without a sample's shape). Half the change in each element's spin–orbit energy is Ni −0.023, Rh +0.127, Ga +0.002. That splits what two elements cause together equally between them, and would add up to the first part if second order were exact.", "Orbital moments are means over a site's atoms, projected on orthogonalised (Löwdin) atomic orbitals, in second variation, and positive where parallel to the atom's spin.", "The dipolar part is summed over the spin density of the run without spin–orbit coupling. It leaves out each atom's field on itself, taking an atom to be all the points that lie nearest to it.", "In its projected form, r²SCAN sees the spin density only along the direction that is being tested, so a tilt of the spins away from that direction has no exchange field.", "The finest k-mesh has 3,600 points. The directions' energies are summed on it by tetrahedra, which have no smearing but converge more slowly with the k-mesh. The density, the spin and orbital moments and the elements' shares have a Gaussian smearing of 0.1 eV. The PAW data and the cutoff, of 528 eV, are the defaults of the DFT code.", "The remaining notes are on the crystal's structure and ground state.", "The magnetic order is undecided, since the lowest states are too close to rank with confidence."]}, "run_times": {"this_property": ["r²SCAN single point (10 atoms, 450 k-points, spin-polarised): 32 s on 8 vCPUs (Intel Xeon).", "NumPy and SciPy, dipolar sum over the spin density: 4 s on 8 vCPUs (Intel Xeon).", "r²SCAN single point with force-theorem magnetic anisotropy, continued from the converged state (10 atoms, 450 k-points, 3,600-point k-mesh for the non-self-consistent bands, spin-polarised): 4.2 min on 8 vCPUs (Intel Xeon).", "Together these used 38 vCPU-minutes."]}}